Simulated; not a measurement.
{"formula": "V6NiRu", "space_group": "Pm-3", "property": "Bader charges", "method": {"name": "r²SCAN, with Bader's analysis of the density", "program": "our DFT code", "known_error": "In our tests on over 100 crystals, our DFT code's and VASP's mean charges of an element differed by 0.01 e in the median, and by about 0.3 e at most, in perchlorates, where our DFT code's match a calculation with all the electrons."}, "notes": ["A Bader charge is not an oxidation state: in a salt it's usually smaller, and in an alloy it also counts how the atoms share the space.", "Our own script averages the atoms' charges, and gives any maximum of the density on a bond between two like atoms of a non-metal or metalloid to those atoms.", "Electrons between the atoms, as in an electride, count as an atom's unless the density has a maximum there."], "structure": {"cell": {"a": 4.694}, "sites": [["V", "6f", 0.2481, 0, 0.5], ["Ni", "1a", 0, 0, 0], ["Ru", "1b", 0.5, 0.5, 0.5]], "relaxed_in": "r²SCAN", "starting_structure": "a calculated one, made by putting other elements into a structure from the Materials Project or the Crystallography Open Database and relaxing it with the learned potential PET-OMat"}, "values": {"mean_charges_e": {"V": 0.59, "Ni": -1.47, "Ru": -2.08}, "mean_basin_volumes_Å3": {"V": 11.1, "Ni": 16.2, "Ru": 20.5}}, "ground_state": {"method": "r²SCAN", "program": "our DFT code", "energy_above_hull_meV_per_atom": 24, "magnetic_order": "none"}, "run_times": {"this_property": ["Our DFT code, r²SCAN single point with Bader charges (8 atoms, 864 k-points): 20 s on 4 vCPUs (AMD EPYC)."]}}